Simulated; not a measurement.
{"step": "SiCl4* → SiCl3* + Cl*", "covered_by": "CO*, 6 in the cell, or 5.7 a nm²", "face": "δ-Ni₂Si(100)", "about": "Part of a network of reactions for the thermal atomic layer deposition of Ni2Si on itself. The slab was cut from the crystal at rev-vdW-DF2's lattice (a = 5.016, b = 3.715, c = 7.040 Å), and is 6.9 Å thick, with its lowest 44% of atoms held and Ni outermost. In rev-vdW-DF2 it had the lowest surface energy, by only 1 to 3%, of 57 endings of 9 low-index faces that aren't polar, each in its smallest cell, at chemical potentials midway between those of the film's equilibria with its two neighbouring solids. In rev-vdW-DF2's tests of this slab with Cl, CO and an adatom, a finer k-mesh than the energies' moved an energy of adsorption by up to 0.007 eV (0.5%), a wider cell (where the site was the same) by 0.009 eV (0.7%), and more held layers by 0.07 eV (5.0%), where the percentages are of those energies' mean size. The film is taken to be this form of the crystal, though it may grow in another, or be amorphous.", "method": "Plane-wave PAW DFT in our DFT code. rev-vdW-DF2 made the structures and vibrations, from starts that learned potentials proposed, and r²SCAN+rVV10, optB88-vdW and RPBE are single points on those structures. optB88-vdW is close kin to rev-vdW-DF2, so their agreement shows little. RPBE has no dispersion, so it binds large fragments too weakly, to the slab and to each other. A star marks what is adsorbed. Energies are electronic, with no zero-point energy unless they say so. PET-MAD ran with D3 dispersion. The slab is Ni48Si24, with its lowest 32 atoms held, in a cell of 1.05 nm² by 25 Å, with a dipole correction. Its k-mesh is 2×2 shifted for structures and 3×3 for energies, which are extrapolated from a Gaussian smearing of 0.2 eV. Each energy had a search for lower electronic states. rev-vdW-DF2's also tested for a magnet, and the other methods have spin only where it found one. In a bond or a structure the slab's atoms are marked (s) and the layer's (l), and z is from the slab's highest atom under the layer alone. Atoms count as bonded within 1.22 times the sum of their covalent radii plus 0.1 Å, and hollows of different stacking aren't told apart. Wavenumbers are with the slab held still, so by the reduced mass the stretch of a bond to one of its atoms is too low, by up to about half where that atom is much the lighter. The layer is held still too, so the stretch of a heavy atom's bond to one of its light atoms can be several times too low. The layer's copies are spectators, and whatever the equation names is added to them. Every structure has that same count, which stay whole on the slab but are arranged anew, and its energy is taken against the layer alone, as its own search arranged it, which needn't be the lowest way. What is added can squeeze the spectators into the rest of a small cell, which can cost more than on a wide face at this coverage. Only a metal atom that is added, bare or in a complex, may bond to spectators, and not if one of its ligands is their like. Any other bond to one counts as another species, and so as another step. Whether such a layer would form, or last at a process's temperature, isn't tested here. Each reactant and product is at its lowest found, in a cell of its own with the whole layer. But SiCl4* was sought by landing the free molecule, so a lower form may lie behind a barrier. A path may pass through such a form, and the values still count from the given one.", "the_layer_alone_in_rev-vdW-DF2": {"copies_by_their_bonds": {"C to 1 Ni": 6}}, "search": "The learned potential PET-MAD began 18 scans and 40 guesses with the bonds half made, tried tops in 64 further arrangements of the spectators, and refined the lowest. DFT tried 2 of its lowest paths, and a lower one may exist. Moves between sites, of the spectators too, are taken to be faster than the step.", "known_errors": ["Against 15 barriers of small molecules on Ru, Rh, Ir and NiAl, derived from measurements (three are those of functionals that match molecular beams, one of them RPBE), the mean absolute error was 0.41 eV (46% of the mean size) in rev-vdW-DF2, 0.50 (55%) in r²SCAN+rVV10, 0.35 (39%) in optB88-vdW and 0.16 (18%) in RPBE. On average rev-vdW-DF2 put the 7 from the gas 0.56 eV (77%) too low, the 5 splittings on the surface 0.29 eV (31%) too low and the 3 recombinations 0.28 eV (22%) too high. In rev-vdW-DF2, 29 differences between them of over 0.2 eV (0.87 on average) were 58% off, and 86% had the right sign. So rev-vdW-DF2 missed our pass mark (0.2 eV and 25%, with differences under 50% off and 85% right in sign). RPBE met it. Trends between faces are barely tested. No measured case had a halogen, a precursor or a large ligand, or was on Mo or a silicide.", "That check is of clean faces. Among spectators only two values were checked, water's binding among O on Ru and CO's barrier to burning among O on Rh (with 0.44 of a layer, against the measured 0.5), and the mean absolute error was 0.18 eV (20% of the mean size) in rev-vdW-DF2, 0.33 (37%) in r²SCAN+rVV10, 0.18 (21%) in optB88-vdW and 0.27 (30%) in RPBE. These are too few for a pass.", "A lower arrangement may exist. A fragment that is no step's reactant has seldom had such a start.", "Of 161 random states and tops on covered faces, a search twice as long from another seed found one lower by over 0.1 eV for 29 (18%), by 1.12 eV at most, and only a higher one for 25. It found one for 1 of the 2 that had none.", "In 14 random cases with no spin in the narrower cells, VASP's r²SCAN+rVV10 gave the saddles' heights over their two ends within 0.008 eV of this program's on average (1.0% of their mean size), and 0.04 eV at worst."], "outcome": "The top is a saddle that was converged on DFT's forces, with a negative curvature along its mode. DFT relaxations from its two sides gave the structures before and after it. Those could stop at 0.05 eV/Å, so either may be a shelf and no true minimum.", "top_above_the_reactants_eV": {"covered": {"rev-vdW-DF2": 0.65, "r²SCAN+rVV10": 0.66, "optB88-vdW": 0.68, "RPBE": 1.2, "range": "0.55 eV, 69% of their mean size (0.03 eV without RPBE)"}, "clean": {"rev-vdW-DF2": 0.4, "r²SCAN+rVV10": 0.45, "optB88-vdW": 0.44, "RPBE": 0.5}}, "top_above_the_free_molecule_eV": {"covered": {"rev-vdW-DF2": 0.14, "r²SCAN+rVV10": 0.07, "optB88-vdW": -0.01, "RPBE": 1.6, "range": "1.61 eV, 354% of their mean size (0.15 eV without RPBE)", "signs": "too near zero to tell"}, "clean": {"rev-vdW-DF2": -0.55, "r²SCAN+rVV10": -0.7, "optB88-vdW": -0.55, "RPBE": 0.59}}, "rise_of_the_top_from_the_clean_face_eV": {"rev-vdW-DF2": 0.69, "r²SCAN+rVV10": 0.77, "optB88-vdW": 0.53, "RPBE": 1.01, "range": "0.48 eV, 64% of their mean size (0.24 eV without RPBE)", "signs": "agree"}, "rates": {"about": "By transition-state theory, at kT/h over the highest in free energy of the top and the two sides, with no tunnelling, diffusion or count of equivalent paths. Where two fragments meet, a constant is per site, and is to be multiplied by both coverages. The adsorbate's atoms vibrate harmonically on a rigid slab, with imaginary modes and those under 50 cm⁻¹ raised to that, which understates the entropy of what is loosely bound. They leave out the layer's own vibrations and the entropy of its arrangements. The products apart have no energy here, so no rise to them is counted.", "°C": [200, 300, 400], "forward": {"rev-vdW-DF2_zero_point_change_to_the_top_eV": -0.01, "rev-vdW-DF2_prefactor_over_the_top_at_300_°C_per_s": "5.4e+11", "log10_rate_constant_per_s": {"rev-vdW-DF2": [5.0, 6.2, 7.0], "r²SCAN+rVV10": [4.8, 6.0, 6.8], "optB88-vdW": [4.6, 5.8, 6.7], "RPBE": [-0.9, 1.3, 2.9], "range": [5.9, 4.9, 4.1], "range_without_RPBE": [0.4, 0.4, 0.3]}}, "from_the_gas": {"about": "Of an ideal gas that is trapped at every collision, and then either leaves or takes this step, on 15 sites a nm². It assumes a free way to where the path begins, which may be a ready hole in the layer, so the real chance may be orders of magnitude lower.", "collisions_per_site_and_s_at_10_Pa": [6200.0, 5600.0, 5200.0], "log10_chance_per_collision_if_the_way_in_is_free": {"rev-vdW-DF2": [-6.0, -5.5, -5.2], "r²SCAN+rVV10": [-5.2, -4.9, -4.6], "optB88-vdW": [-4.3, -4.2, -4.0], "RPBE": [-21.6, -18.4, -16.1], "range": [17.3, 14.2, 12.1], "range_without_RPBE": [1.7, 1.3, 1.2]}}}, "in_rev-vdW-DF2": {"apart": {"SiCl4*": "it lies clear of the slab", "Cl*": "Cl to 1 Ni and 1 Si"}, "along_the_path": {"before": {"eV_against_the_top_on_the_structures_mesh": -0.6, "parting_Si2–Cl5_Å": 2.1, "bonded": "Cl to 1 Ni"}, "top": {"eV_against_the_top_on_the_structures_mesh": 0.0, "parting_Si2–Cl5_Å": 2.12, "bonded": "Cl to 1 Ni (×2)"}, "after": {"eV_against_the_top_on_the_structures_mesh": -0.81, "parting_Si2–Cl5_Å": 3.07, "bonded": "Cl to 1 Ni; Si to 2 Ni; Cl to 1 Ni and 1 Si"}}, "at_the_top": {"bonds_to_the_slab_Å": {"Cl1–Ni(s)": [2.37], "Cl5–Ni(s)": [2.27]}, "own_bonds_Å": {"Cl1–Si2": 2.12, "Si2–Cl3": 2.04, "Si2–Cl4": 2.03, "Si2–Cl5": 2.12}, "bader_charge_e": -0.05, "bader_charges_e": {"Cl1": -0.66, "Si2": 2.67, "Cl3": -0.69, "Cl4": -0.7, "Cl5": -0.67}, "work_function_eV": {"the_layer_alone": 5.7, "with_it": 5.3}, "wavenumbers_cm-1": "120i 34 39 54 55 133 151 165 182 200 238 332 488 494 585", "to_the_nearest_spectators_Å": ["Cl4–O(l) 3.30", "Cl5–O(l) 3.31", "Cl4–C(l) 3.38"], "structure_Å": "Cl1 0.00 0.00 1.86; Si2 -1.16 -1.57 2.69; Cl3 -2.18 -0.50 4.11; Cl4 0.25 -2.76 3.54; Cl5 -2.68 -2.95 2.14; Ni(s) -0.15 -0.59 -0.44; Ni(s) -1.91 -2.43 0.06; O(l) 3.35 -3.09 2.47; O(l) -4.69 -5.55 2.50; C(l) 0.66 -5.57 1.69"}}, "notes": ["SiCl4* is bound differently on the clean face (Cl to 1 Ni (×2)), so the two faces' values are of unlike states.", "On the clean face, the saddle's mode hardly changes the reacting Si–Cl distance, so it's mainly another motion, such as a turn, a slide or an approach to the slab.", "In RPBE the reactant lies above the free molecule at this structure, so barriers and rates from that state mean little there."], "doubts": ["The barrier to getting through the layer from the gas has no estimate here, and may be what limits this step."], "run_times": ["a search for a fragment's layers with the learned potential PET-MAD (112 atoms): 4,357 s on 16 vCPUs (AMD EPYC).", "anneals by molecular dynamics, and relaxations with a learned potential, and not DFT (84 atoms): 110 s on one shared H100.", "relaxations with a learned potential, and not DFT (84 atoms): 2 s on one shared H100.", "rev-vdW-DF2 relaxation of a slab in our DFT code, 5 runs (84 atoms): 111 to 248 s each on 16 vCPUs (AMD EPYC, Intel Xeon).", "rev-vdW-DF2 single point on a slab in our DFT code, with a search for lower electronic states, 4 runs (84 to 89 atoms): 28 to 581 s each on 16 vCPUs (AMD EPYC, Intel Xeon).", "a search for a fragment's poses with the learned potential PET-MAD (77 atoms): 363 s on 16 vCPUs (AMD EPYC).", "a search for a step's saddles with the learned potential PET-MAD, 2 runs (77 to 89 atoms): 1,602 to 2,062 s each on 16 vCPUs (Intel Xeon).", "a search for a fragment's poses among spectators with the learned potential PET-MAD (89 atoms): 418 s on 16 vCPUs (AMD EPYC).", "rev-vdW-DF2 search for a saddle and its ends in our DFT code, with the learned potential PET-MAD choosing the steps (89 atoms): 2,296 s on 16 vCPUs (Intel Xeon).", "r²SCAN+rVV10 single point on a slab in our DFT code, with a search for lower electronic states, 2 runs (84 to 89 atoms): 256 to 474 s each on 16 vCPUs (Intel Xeon).", "optB88-vdW single point on a slab in our DFT code, with a search for lower electronic states, 2 runs (84 to 89 atoms): 115 to 206 s each on 16 vCPUs (Intel Xeon).", "RPBE single point on a slab in our DFT code, with a search for lower electronic states, 2 runs (84 to 89 atoms): 32 to 118 s each on 16 vCPUs (AMD EPYC, Intel Xeon).", "rev-vdW-DF2 force constants of an adsorbate by finite differences in our DFT code (89 atoms): 825 s on 16 vCPUs (Intel Xeon)."]}